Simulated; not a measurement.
{"formula": "FeV2O4", "space_group": "Fd-3m", "property": "the elastic constants, and the bulk, shear and Young's moduli", "method": {"name": "small strains, starting from the crystal as relaxed in r²SCAN", "program": "our DFT code", "run_in": "r²SCAN", "as_run": ["Our DFT code strained the relaxed crystal, in r²SCAN."], "in_general": "The cell is strained slightly along each independent direction, its atoms are relaxed, and the elastic constants are read from the stresses, in the ground state's own method and magnetic order. The moduli are Hill's means for a dense polycrystal at 0 K. They say how a perfect crystal gives at first, and nothing of when it yields or breaks. Our DFT code, VASP or ABINIT gives the forces and stresses, and our own scripts fit the constants to them. Outside our DFT code they also relax the atoms, and they correct VASP's stress for its cutoff."}, "notes": ["Our DFT code strained the relaxed crystal, in r²SCAN."], "structure": {"origin_choice": 2, "cell": {"a": 8.377}, "sites": [["Fe", "8a", 0.125, 0.125, 0.125], ["V", "16d", 0.5, 0.5, 0.5], ["O", "32e", 0.2566, 0.2566, 0.2566]], "relaxed_in": "r²SCAN", "starting_structure": "a measured one from the Crystallography Open Database"}, "values": {"bulk_modulus_in_GPa": 203, "shear_modulus_in_GPa": 67, "Young's_modulus_in_GPa": 182}, "notes_on_the_results": {"notes": ["Elastic constants in GPa (atoms relaxed under strains of about 1%, averaged over magnetic domains): C₁₁ = 286, C₁₂ = 161, C₄₄ = 71.1.", "A polycrystal, by Hill's mean: bulk modulus 203 GPa, shear modulus 67.5 GPa, Young's modulus 182 GPa, Poisson's ratio 0.35."]}, "run_times": {"this_calculation": ["Our DFT code, r²SCAN relaxation in a fixed cell for the elastic constants, 5 runs (14 atoms, 12×12×12 k-mesh, spin-polarised): from 2.3 min (2 steps) to 17 min (5 steps) on 16 vCPUs (AMD EPYC), summing to 43 min."]}}